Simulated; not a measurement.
{"formula": "TaVO5", "space_group": "P2_1/c", "property": "point defect", "of": {"defect": "Cl on O's site", "site": ["O", "4e", 0.423, 0.2371, 0.5499]}, "method": {"name": "r²SCAN supercell at one k-point, searched from several starting structures in PBEsol, relaxed in VASP, given its energies by single points in our DFT code, corrected for its size, and set against HSE06's band edges", "program": "VASP 6.6.1 for the supercells' structures, with our DFT code for their energies, our DFT code for the band edges and the permittivity, and pydefect 0.10.1 for the correction", "known_error": "Twenty donors' levels were 0.15 eV from measured ones on average, but the seven deeper than 0.1 eV were 0.4 off and the worst 1.4; formation energies were 0.5 eV off for Schottky and Frenkel pairs, nearly all in halides, and a like calculation of neutral oxygen vacancies was 0.8 eV off. All those tests but the oxygen vacancies' had VASP's energies for the supercells, and not our DFT code's. The cells weren't relaxed again in our DFT code, which would usually change the energies only slightly. A capture's relaxation and emission peak are more sensitive to that."}, "notes": ["Only the nearest neighbours are listed, so longer bonds may be left out. In such a compound of Ta and V, HSE06's gap may be too wide as well as too narrow, and the levels' depths err with it. The edges' error also passes into the formation energies of charged states, and of those with a shallow or localised carrier.", "The remaining notes are on the crystal's structure and ground state.", "In our tests on thirteen oxides of pentavalent V, the gap in r²SCAN was from 13% narrower than the measured one to 30% wider, and more often wider."], "caution": "Some of these results are doubtful; see the notes after them.", "structure": {"cell": {"a": 13.778, "b": 5.53, "c": 13.901, "beta": 120.34}, "sites": [["Ta", "4e", 0.0587, 0.2472, 0.3578], ["Ta", "4e", 0.4413, 0.7486, 0.7991], ["V", "4e", 0.1544, 0.7406, 0.562], ["V", "4e", 0.3457, 0.2424, 0.9076], ["O", "4e", 0.0054, 0.5197, 0.2604], ["O", "4e", 0.0768, 0.7452, 0.1268], ["O", "4e", 0.1194, 0.5251, 0.9724], ["O", "4e", 0.128, 0.0237, 0.9925], ["O", "4e", 0.2045, 0.248, 0.3654], ["O", "4e", 0.2953, 0.7425, 0.1611], ["O", "4e", 0.3749, 0.522, 0.3669], ["O", "4e", 0.378, 0.0234, 0.3509], ["O", "4e", 0.423, 0.2371, 0.5499], ["O", "4e", 0.4971, 0.0192, 0.757]], "relaxed_in": "r²SCAN", "starting_structure": "a calculated one from the Materials Project"}, "values": {"host_band_gap_eV": 3.6, "stable_charges": [1, 0], "further_charges_may_be_stable": true, "transition_levels": [{"charges": "+1/0", "above_valence_band_eV": 2.88, "below_conduction_band_eV": 0.72, "kind": "electron localised at the defect"}], "formation_energy_with_fermi_level_at_valence_band_top_eV": {"+1": -1.87, "0": 1.02}, "formation_energy_with_fermi_level_in_mid_gap_eV": -0.07, "growth_for_these_energies": {"favours_the_defect": "most", "chemical_potentials_from_elements_at_0_K_eV": {"Cl": -1.2, "O": -2.13}, "in_equilibrium_with": ["Cl₂ gas at 1000 K and 1 bar", "solid Ta₉VO₂₅ from the Materials Project", "solid V₆O₁₁ from the Materials Project"]}, "unpaired_electrons": {"+1": 0, "0": 1}, "capture_of_a_carrier": {"charge_before": 0, "captures": "hole", "zero_phonon_line_eV": 2.89, "relaxation_energy_eV": 1.06, "mean_phonon_energy_meV": 84, "huang_rhys_factor": 12.6, "classical_barrier_to_nonradiative_capture_eV": 0.79, "emission_peak_if_radiative_eV": 1.83, "emission_width_at_300_K_eV": 0.73}}, "ground_state": {"method": "r²SCAN", "program": "our DFT code", "energy_above_hull_meV_per_atom": 0, "magnetic_order": "none"}, "notes_on_the_results": {"notes": ["Charges from +1 to −1 were calculated, in a supercell of 112 atoms whose images lie 11.1 Å apart. There, at one mean-value k-point, away from Γ, VASP relaxed twelve defect structures with PBEsol, and then, with r²SCAN, the best at each charge that the defect held. A relaxation stops, often at its first step in the second functional, once it is predicted to gain under 4 meV more in the first or 8 meV in the second, and that gain is counted. One that runs out of steps may have up to 50 meV left. The size correction (after Kumagai and Oba) uses a static permittivity of 25 to 44 by axis. Of three sites it is on the one that is lowest at a charge of +1, by 0.03 and 0.22 eV in PBEsol. Its other charges were started only there, and on another site its levels may differ. Of the ten sites that O has, only three were calculated.", "Aligned by the mean electrostatic potential, HSE06's valence-band top lies 0.67 eV below r²SCAN's, and its conduction-band bottom 0.35 eV above r²SCAN's, whose gap is 2.58 eV with the supercell's settings. These values leave out spin–orbit coupling, which hardly changes the ground state's gap. Unless it is said below, a deep level stays put while those edges move, so its depth changes by that edge's shift.", "The formation energies and levels are from single points in our DFT code with r²SCAN, at the same k-point, on the structures that VASP relaxed: the perfect cell's and the defect's at a charge of +1, and also as the trapped electron distorts it. The elements' energies are our DFT code's too, as the chemical potentials are. The structures, the spins, the orbitals that decide which states count and the relaxation that follows a capture are VASP's. So are r²SCAN's own gap and band edges above, and the energy by which the perfect crystal traps a carrier, which therefore compares only roughly with the energies here.", "At the level (+1/0) the electron is localised on a single V (one with 1 Cl and 3 O neighbours). Its energy is taken from the orbital that it fills, in the distorted cell with that orbital empty, since r²SCAN would spread it out, and moves with the conduction-band bottom from r²SCAN to HSE06. It isn't known whether the defect can turn negative, since no starting structure put a second electron into the first one's distortion.", "At a charge of +1, it has 1 V at 2.19 Å and 1 Ta at 2.65 Å, where O had 1 V at 1.71 Å and 1 Ta at 1.98 Å, and lies 0.8 Å off the site. At a charge of 0 the defect has the localised electron. 77% of its orbital is on one V, with 7% on one O nearby. The V's 3 bonds to O, of 1.68 Å, lengthen by between 0.03 and 0.10 Å, and its bond to Cl, of 2.19 Å, lengthens by 0.05 Å.", "At a charge of 0 the defect can capture a hole from the valence-band top, which frees 2.89 eV. The atoms then move, by 2.6 amu^½ Å in mass-weighted distance, and give 1.06 eV to phonons, so the emission peaks at 1.83 eV. Of that relaxation, 0.32 eV is the correction for the cell's size, mostly for the ions' polarisation beyond it. The motion and its forces are only those within the cell. By the forces that set off that motion, the phonons' mean energy is 84 meV, and so the Huang–Rhys factor is 13. That makes the band 0.70 eV wide at half its height in the cold, and 0.73 eV at 300 K. The two states' parabolas cross 0.79 eV up, which is the classical barrier to capture without light. Any error in HSE06's gap passes into these energies. Stiff modes rule the phonons' mean energy, so the Huang–Rhys factor is a lower bound. The hole is taken from its band's edge, though by this method it first traps itself in this crystal, by 0.56 eV, which would lower the zero-phonon line by as much. In our tests in GaN, this method's emission peaks were 0.15 to 0.9 eV too low.", "At a charge of −1 the extra electrons spread widely from each of the search's usual starting structures that settled in PBEsol, whose conduction band lies too low. So four distorted starting structures were relaxed again at a k-point where that band lies 0.26 eV higher. None gave a settled structure with those electrons localised in the gap. A DX centre isn't ruled out.", "By this method an electron also traps itself in the perfect crystal, by 0.20 eV, so no more than the rest of its depth binds it to the defect.", "Cl₂ and O₂ are taken as no richer than at 1000 K and 1 bar, and all else is at 0 K. With the Fermi level less than 1.87 eV above the valence-band top its energy is below zero, so it would form until it had pushed the Fermi level back. The supercell's shape and volume were held, and the strain around this Cl reaches its images, so the formation energies may be too high or too low."]}, "run_times": {"this_property": ["Our DFT code, HSE06 single point (56 atoms, 8 k-points): 3.6 min on 32 vCPUs (AMD EPYC).", "Our DFT code, r²SCAN single point with band energies (56 atoms, 30 k-points, bands at 4 k-points): 22 s on 16 vCPUs (AMD EPYC).", "Our DFT code, r²SCAN single point with band energies (56 atoms, 30 k-points, bands at 12 k-points): 3.0 min on 4 vCPUs (Intel Xeon).", "Our DFT code, r²SCAN DFPT Γ-point phonons, permittivity and Born charges with their ground state (56 atoms, 16 k-points, further k-points of its own for the field's response): 8.1 min on 16 vCPUs (AMD EPYC).", "pydefect, finite-size charge corrections, 16 runs: 2 to 5 s each on 4 vCPUs, summing to 44 s.", "Our DFT code, r²SCAN single point, 3 runs (112 atoms, 1 k-point): from 56 s to 70 s (charged cell) on 4 vCPUs (Intel Xeon), summing to 3.2 min.", "Its runs, timed or not, include those on the perfect crystal, and any on an element, but not those behind its hull of competing phases."]}}